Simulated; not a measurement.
{"subject": "Si with Te on 0.463% of the Si sites (2.3×10²⁰ cm⁻³)", "series": ["Dopants on 0.463% of the Si sites of Si (2.3×10²⁰ cm⁻³)", "Te in Si"], "host": {"name": "Si", "space_group": "Fd-3m", "conventional_vectors_ang": {"a": [5.444, 0.0, 0.0], "b": [0.0, 5.444, 0.0], "c": [0.0, 0.0, 5.444]}, "about": "Its lattice was relaxed beforehand in our DFT code, with r²SCAN.", "conduction_edge_at": "0.83 of the way from Γ to X", "valence_edge_at": "Γ"}, "cell": {"about": "One neutral dopant in a periodic cell with the undoped lattice, so the dopants form an ordered array, all of them substitutional, with no pairs, clusters or compensating defects. It doesn't show whether so much can be dissolved, or how much of it would be active in a real sample. In particular, one neutral dopant can't form a negative DX centre by taking another's electron.", "formula": "Si215Te", "nearest_dopants_apart_ang": 16.3, "vectors_ang": [[16.333, 0.0, 0.0], [0.0, 16.333, 0.0], [0.0, 0.0, 16.333]]}, "structure": {"method": "r²SCAN in VASP 6.6.1 (our patched build), on a k-mesh of 3×3×3, through Γ, with our own optimiser. PBEsol first relaxed 6 starts with no symmetry in a cell of 64 atoms: the dopant on its site, with its neighbours moved out or in, with a bond broken in either of two ways, and shaken. r²SCAN then relaxed the lowest few there, each with the symmetry that it nearly had, and the best once more with no symmetry and a bond stretched. The lowest, and up to three others that might be lower at this concentration, were then relaxed in this cell. A form with less symmetry is taken only if it's lower by about 0.03 eV. In r²SCAN, a dopant whose valence differs from the replaced atom's began with a moment, and unless one is given lost it, or was lower without it. A hybrid's own relaxation, which wasn't run, might trap a carrier that this leaves free.", "known_error": "The search can miss a lower form for a dopant with two or more spare electrons. ", "site": "Si site, beside 4 Si", "point_group": "-43m", "keeps_the_site's_symmetry": true, "dopant's_move_ang": 0.0, "bonds_ang": ["Si 2.660", "Si 2.660", "Si 2.660", "Si 2.660"], "the_replaced_atom's_bonds_ang": ["Si 2.357", "Si 2.357", "Si 2.357", "Si 2.357"], "atoms_near_the_dopant_ang": ["Te 0.000 0.000 0.000", "Si -1.535 -1.535 -1.535", "Si -1.535 1.536 1.536", "Si 1.536 -1.535 1.536", "Si 1.536 1.536 -1.535", "Si 0.022 2.763 2.762", "Si -0.022 2.763 -2.763", "Si -0.022 -2.762 2.763", "Si 0.022 -2.762 -2.763", "Si 2.763 0.022 2.762", "Si 2.763 -0.022 -2.763", "Si 2.763 2.763 0.022", "Si 2.763 -2.762 -0.022", "Si -2.762 -0.022 2.762", "Si -2.762 0.022 -2.763", "Si -2.762 2.763 -0.022", "Si -2.762 -2.762 0.022"]}, "lattice_strain": {"method": "r²SCAN in VASP 6.6.1 (our patched build): the doped cell's stress, less the undoped cell's and corrected for the plane waves' cutoff and the forces left on its atoms, over the host's stiffness. This is the strain that would free the cell, to first order, averaged over the dopant's orientations. It includes the free carriers' own effect. The bands below are at the undoped lattice, and the gap's further change is the undoped host's under this strain, in r²SCAN.", "known_error": "Against measured lattices, for 17 dopants in Si, Ge, diamond, GaAs, GaSb and two oxides, the median error in the strain over the dopants' density was 0.25 Å³, or 9%, with every sign right, which passed our check. In those oxides, Nb's in SrTiO₃ was 1% too large, and Sn's in In₂O₃ 37% too small. It has no layered host.", "mean_linear_strain_percent": 0.078, "linear_strain_over_the_dopants'_density_ang3": 3.39, "gap's_further_change_eV": 0.004}, "bands": {"method": "Each method is a self-consistent run in VASP 6.6.1 (our patched build) on the structure above, with a Gaussian smearing of 0.08 eV and no spin–orbit coupling. Our own script unfolds its orbitals by projecting them on the host's Bloch states. A doped cell's band edge is where most of the weight of the host's edge state has gone, so the dopant's own states may lie in the gap beyond it. Where the dopant splits degenerate states, an edge or valley is the mean of those that fold onto one k-point of the cell. Changes are from the same cell with no dopant, and an edge's own shift is against the mean potential at the cores of the host's atoms beyond the dopant's neighbours. A share on an atom is that of the weight within all the atoms' spheres. Carriers count as free where over half of their orbital (or 35%, if that gives a whole number of them) lies on the host's few states nearest the edge, or nearly all on its nearest dozen, and the edge itself holds some. Two filled orbitals that share one such state evenly count as one. The plane waves reach 330 eV, with the PAW files Si_GW and Te_GW. The array folds host states near the conduction edge onto each other, and the dopant's self-consistent potential mixes them. The scattering potential is the root-mean-square matrix element between those that first become nearly level, about 0.00 eV from the edge and 0.39 Å⁻¹ apart, times the cell's volume. Where a second band is nearly level at the same wavevector, the mean includes the element with it too, which may be zero by symmetry. In the Born approximation the rate of scattering between them goes as its square. It isn't a mobility, and says nothing of scattering between other states. It's left out where the dopant mixes them strongly with further levels. Levels are from the doped cell's valence edge, and their ranges are over the k-points that were run. The dopant's own are the states with over a quarter of their weight on it, within the energies that were looked at. For these levels, an edge that isn't well defined is taken as the undoped cell's, aligned by the potential at the cores, or, in a cell with no free carriers or partly filled band, as its lowest empty level, if that is higher.", "known_error": "Which of a dopant's carriers are bound, and its own levels, weren't checked against measurements, and one dopant in a cell can't be a mixture of charge states. Mo on 6.25% of In₂O₃'s In sites has no free electrons here in HSE06, though measured Mo-doped films have 2 to 5×10²⁰ cm⁻³. In our tests on F in ZnO and Al in Si, a cutoff of 620 eV with finer grids moved the meta-GGAs' change of gap, Fermi level and mass by at most 1%. For Al in 54 atoms of Si, a finer k-mesh moved HSE06's by 3%, 1% and under 1%. The array's shape matters. For 147 dopants in two shapes of cell, scaled to one concentration, r²SCAN's change of gap differed by a median of 0.012 eV (28% of it), and for one in ten by over 0.04 eV, or more than its own size.", "r²SCAN, a meta-GGA": {"k_mesh": "3×3×3, through Γ", "spin": "It was started with a moment, and lost it.", "outcome": "The dopant mixes so strongly with the host's conduction band that its electrons are neither clearly free nor clearly bound, so they are given no number, Fermi level or mass.", "undoped_gap_eV": 0.779, "gap_change_eV": -0.048, "conduction_edge": {"shift_eV": -0.072, "weight_kept_percent": 89, "on_the_dopant_percent": 4.6, "split_between": [{"shift_eV": -0.105, "weight_percent": 40}, {"shift_eV": -0.046, "weight_percent": 49}, {"shift_eV": 0.271, "weight_percent": 9}]}, "valence_edge": {"shift_eV": -0.024, "weight_kept_percent": 99, "on_the_dopant_percent": 0.6}, "scattering_potential_for_electrons_eV_ang3": 120.0, "notes": ["It may also have a state with a moment, as another method does. Their energies weren't compared."]}, "TASK, a meta-GGA made for band gaps": {"k_mesh": "3×3×3, through Γ", "spin": "It was started with a moment, and lost it.", "outcome": "The dopant mixes so strongly with the host's conduction band that its electrons are neither clearly free nor clearly bound, so they are given no number, Fermi level or mass.", "undoped_gap_eV": 1.024, "conduction_edge": {"note": "It isn't well defined, since the dopant spreads its weight over levels that lie well apart.", "split_between": [{"shift_eV": -0.147, "weight_percent": 36}, {"shift_eV": -0.05, "weight_percent": 49}, {"shift_eV": 0.237, "weight_percent": 14}]}, "valence_edge": {"shift_eV": -0.025, "weight_kept_percent": 99, "on_the_dopant_percent": 0.7}, "impurity_bands_in_the_gap": [{"mean_eV": 0.96, "range_eV": [0.8, 1.0], "filled_percent": 86, "on_the_dopant_percent": 12, "on_its_neighbours_percent": 29, "can_hold_electrons": 2}], "energies_looked_at_eV": [-1.2, 2.9], "notes": ["It may also have a state with a moment, as another method does. Their energies weren't compared."]}, "LAK, a meta-GGA made for gaps and bonding": {"k_mesh": "3×3×3, through Γ", "spin": "It was started with a moment, and the array's moments are all parallel. An edge's level is the two spins' mean.", "outcome": "The dopant mixes so strongly with the host's conduction band that its electrons are neither clearly free nor clearly bound, so they are given no number, Fermi level or mass.", "moment_bohr_magnetons": {"cell": 0.41, "in_the_dopant's_sphere": 0.01, "in_its_neighbours'": 0.09}, "undoped_gap_eV": 1.137, "conduction_edge": {"note": "It isn't well defined, since the dopant spreads its weight over levels that lie well apart.", "split_in_the_majority_spin_between": [{"shift_eV": -0.163, "weight_percent": 32}, {"shift_eV": -0.053, "weight_percent": 48}, {"shift_eV": 0.191, "weight_percent": 18}]}, "valence_edge": {"shift_eV": -0.023, "weight_kept_percent": 99, "on_the_dopant_percent": 0.6, "minority_spin_over_majority_eV": 0.001}, "impurity_bands_in_the_gap": [{"spin": "majority", "mean_eV": 1.04, "range_eV": [0.89, 1.07], "filled_percent": 98, "on_the_dopant_percent": 14, "on_its_neighbours_percent": 32, "can_hold_electrons": 1}], "energies_looked_at_eV": [-1.2, 2.9]}, "no_result": {"HSE06": "It wasn't run in this cell."}}, "run_times": ["PBEsol relaxation of a doped cell in VASP, 6 runs (64 atoms): 151 to 350 s each on 8 vCPUs (AMD EPYC, Intel Xeon).", "r²SCAN relaxation of a doped cell in VASP, 2 runs (64 atoms): 482 to 647 s each on 16 vCPUs (AMD EPYC).", "r²SCAN relaxation of a doped cell in VASP, 3 runs (64 to 216 atoms): 641 to 3,962 s each on 32 vCPUs (AMD EPYC).", "r²SCAN bands of the doped cell in VASP, 2 runs (216 atoms): 2,670 to 7,406 s each on 32 vCPUs (AMD EPYC).", "r²SCAN bands of the undoped cell in VASP (216 atoms): 2,142 s on 32 vCPUs (AMD EPYC).", "r²SCAN bands of the undoped cell with carriers in a uniform background in VASP (216 atoms): 3,001 s on 32 vCPUs (Intel Xeon).", "TASK bands of the doped cell in VASP (216 atoms): 4,960 s on 32 vCPUs (AMD EPYC).", "TASK bands of the undoped cell in VASP (216 atoms): 2,883 s on 32 vCPUs (AMD EPYC).", "TASK bands of the undoped cell with carriers in a uniform background in VASP (216 atoms): 5,217 s on 32 vCPUs (AMD EPYC).", "LAK bands of the doped cell in VASP (216 atoms): 3,942 s on 32 vCPUs (Intel Xeon).", "LAK bands of the undoped cell in VASP (216 atoms): 2,364 s on 32 vCPUs (AMD EPYC).", "LAK bands of the undoped cell with carriers in a uniform background in VASP (216 atoms): 1,607 s on 32 vCPUs (Intel Xeon).", "r²SCAN stress of the doped cell in VASP (216 atoms): 4,038 s on 32 vCPUs (AMD EPYC).", "r²SCAN stress of the undoped cell in VASP (216 atoms): 1,795 s on 32 vCPUs (AMD EPYC)."]}